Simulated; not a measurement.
{"property": "core-level binding energies and their shifts (XPS)", "surface": "dried amorphous SiO₂, with strained, exposed Si and 1.4 free OH per nm²", "species": "PhSH (benzenethiol), adsorbed whole. Its S is bonded to 1 Si of the surface.", "structure_from": "r²SCAN+rVV10 in our DFT code relaxed it, after a search with a learned potential. It's the lowest structure found in which the adsorbate stays whole, and its reactions, which may lead lower, weren't searched for.", "series": ["Core levels after adsorption of H2S and the thiols, RSH, on dried amorphous SiO₂, with strained, exposed Si and 1.4 free OH per nm², changing the group R", "Core levels after adsorption of substituted benzenes on dried amorphous SiO₂, with strained, exposed Si and 1.4 free OH per nm², changing the substituent", "Core levels after adsorption of PhSH on amorphous SiO₂, changing how the surface is ended"], "slab": "The slab was cut from a glass that the learned potential PET-MAD-S 1.6 quenched from the melt, and that r²SCAN+rVV10 relaxed to zero stress. Its lower part is held, and the cut bonds there are capped with H or OH. That potential chose which silanols to condense, and annealed the top, and r²SCAN+rVV10 then chose among several forms. Here its cell has 58 O, 29 Si, 14 H, S and 6 C in all, on 1.45 nm², which makes 0.69 of the added species per nm². This is one patch of 1.5 nm² of one glass, whose sites differ from each other and from other patches'. It has strained small rings, and hollows about 5 Å deep. Its two silanols are a vicinal pair, with no hydrogen bond. One top Si is strongly flattened, and may be unusually reactive. The clean face is metastable, as a rearranged form of a slab of 95 atoms lies about 2.4 eV lower in r²SCAN+rVV10.", "definition": "A binding energy is the energy that takes one electron out of that atom's core shell, with the other electrons relaxed and the nuclei held, as in the main line of an X-ray photoelectron spectrum (XPS). It counts from the clean face's vacuum level, with the substrate's own lines held where they are on the clean face, as spectra are aligned in practice. A measured spectrum counts from the sample's Fermi level, and so lies several eV lower, so it's the distances between the lines here, the substrate's included, that compare with one. A shift is this line less the other, so that a positive one is a higher binding energy. Its initial-state part is the change in the depth of the shell's Kohn–Sham level without a hole, and its final-state part is the rest, which is negative where the hole is better screened. Satellites, multiplets and vibrations are left out.", "method": "Plane-wave PAW DFT in VASP 6.6.1, in r²SCAN, HSE06 and PBEsol, all on that one structure, with a cutoff of 450 eV, real-space projectors, Gaussian smearing of 0.05 eV, the Γ point, and the Coulomb kernel cut off across the vacuum. The PAW files are O, Si_GW, H, S_GW and C. Each energy is the difference of two self-consistent total energies, with and without the hole (ΔSCF). The hole is spherical and has no spin, and the rest of the core is frozen. The runs have no spin. The electron leaves the slab. Our own classical correction turns the thin slab, with a hole in every cell, into a thick solid with one hole. It treats the hole as a charge in a layered dielectric (after Komsa and Pasquarello, Phys. Rev. Lett. 110, 095505, 2013), whose permittivity is the slab's own answer to a field in r²SCAN. With a hole the bands' fillings are held, with few or no empty bands, so VASP's warnings of too few bands and of their order are expected. The energy is minimised until a step gains under 3 meV, or for at most 16 steps (twice, if those still gain over 30), in PBEsol from the ground state's orbitals, and then in each other functional from the last one's. That aims at the state which grows out of the ground state, though where the hole pulls an empty level down, electrons can drift into it. Charges are Bader's, from critic2, and count the hole's own. They're only a rough guide to a shift, since a hole makes its atom's basin swell, and the border between two atoms of one element moves easily. So a species' gain of Bader electrons overstates what the hole draws from the slab, most of all where its atom is bonded to the surface. A bond here is a distance within about 0.4 Å of the sum of two covalent radii.", "scale": "The calculation gives only differences, so each functional is made to match one measured line of each element, which no shift depends on: S 2p3/2 at 170.2 eV in H2S gas (as given by Jolly, 1980); C 1s at 290.84 eV in CH4 gas (as given by Wang and Chong, 2025); Si 2p3/2 at 107.1 eV in SiH4 gas (our estimate from the 107.3 eV that Ozaki et al., 2016 give for Si 2p, which we take for the doublet's centre); O 1s at 539.9 eV in H2O gas (as given by Ozaki et al., 2016).", "known_errors": "Our lab check was on OH, water and small molecules on oxides, half of them on TiO₂. r²SCAN missed 14 measured shifts between two lines of one element in one sample by 0.30 eV on average, or 11% of their mean size (HSE06 by 0.31 eV and PBEsol by 0.29 eV), and by 1.1 at most, and had the right sign in 14 of the 14 of 0.2 eV or more. It missed 4 distances between lines of unlike elements by 0.34 eV on average, or 0.16% (HSE06 by 0.26 eV and PBEsol by 0.53 eV), and by 0.5 at most. That met our own marks. It had no case like this one, with such a species on this sort of substrate, so these values' errors may be larger. On the molecules by which we chose the PAW files, r²SCAN's shifts differed on average from those of all-electron PySCF, whose whole core relaxes, by 0.29 eV for S (6%; 6 molecules; 0.05 eV in the final-state part alone), 0.05 eV for C (1%; 10 molecules; 0.03 eV in the final-state part alone), 0.18 eV for Si (7%; 6 molecules; 0.11 eV in the final-state part alone) and 0.03 eV for O (2%; 8 molecules; 0.05 eV in the final-state part alone). In tests on a few insulators and semiconductors, a line moved by 0.03 eV on average and 0.16 at most with the holes twice as far apart, at the same coverage (21 holes, in PBEsol); by 0.03 eV on average and 0.10 at most with a thicker slab (9 holes, in PBEsol); by 0.01 eV on average and 0.08 at most with a finer k-mesh (15 holes, in PBEsol); by 0.03 eV on average and 0.13 at most with a cutoff of 600 eV and exact projectors (9 holes, in r²SCAN). Between our thin slabs of one compound, the distance of the substrate's own lines from each other varies by up to about 0.4 eV (0.7 in SrTiO₃). No shift of a surface species from a free molecule was checked against measurements, and such a one also has the error of the face's vacuum level. The lines are for this coverage, and include the field of the species in the other cells. In three PBEsol tests outside metals, a quarter of the coverage moved a line by 0.14 to 0.37 eV, or 14 to 27% of the species' change to the vacuum level. A line also depends on its structure: bonds 0.02 Å shorter moved one molecule's Hf 4f by 0.22 eV.", "substrate": {"about": "Its own lines are of a hole on one atom near the clean slab's middle, which is only 5 Å under its outermost atoms, moved by their initial-state shifts to the mean of that element's atoms there.", "binding_energy_eV": {"Si 2p3/2": {"r²SCAN": 108.81, "HSE06": 108.85, "PBEsol": 108.57}, "O 1s": {"r²SCAN": 538.17, "HSE06": 538.16, "PBEsol": 538.18}}, "standard_deviation_of_those_atoms'_levels_in_r²SCAN_eV": {"Si": 0.18, "O": 0.16}, "electronic_permittivity_in_the_slab's_middle_in_r²SCAN": 2.3, "change_of_the_vacuum_level_from_the_clean_face's_in_r²SCAN_eV": -0.75}, "lines": [{"line": "S 2p3/2", "atom": "S1", "which_is": "S in PhSH, bonded to H and C, and to Si of the surface", "atoms_like_it_with_itself": 1, "bond_lengths_ang": {"H": [1.35], "C": [1.79], "surface Si": [2.35]}, "height_over_the_clean_face's_outermost_heavy_atom_ang": 0.6, "binding_energy_eV": {"r²SCAN": 170.87, "HSE06": 170.96, "PBEsol": 170.81}, "shifts": [{"from": "free PhSH's S bonded to H and C", "eV": {"r²SCAN": 1.47, "HSE06": 1.54, "PBEsol": 1.37}, "initial-state_part_in_r²SCAN_eV": 2.36, "final-state_part_in_r²SCAN_eV": -0.89}], "in_r²SCAN": {"bader_charge_without_and_with_the_hole_e": [-0.06, -0.12], "species'_gain_of_bader_electrons_with_the_hole": 0.18, "correction_for_the_hole's_images_already_included_eV": 2.32}}, {"line": "C 1s", "atom": "C2", "which_is": "C in PhSH, bonded to 2 C and S", "atoms_like_it_with_itself": 1, "bond_lengths_ang": {"C": [1.39, 1.39], "S": [1.79]}, "height_over_the_clean_face's_outermost_heavy_atom_ang": 0.4, "binding_energy_eV": {"r²SCAN": 291.74, "HSE06": 291.81, "PBEsol": 291.77}, "shifts": [{"from": "free PhSH's C bonded to 2 C and S", "eV": {"r²SCAN": 0.59, "HSE06": 0.6, "PBEsol": 0.52}, "initial-state_part_in_r²SCAN_eV": 1.35, "final-state_part_in_r²SCAN_eV": -0.76}], "in_r²SCAN": {"bader_charge_without_and_with_the_hole_e": [-0.23, -1.23], "species'_gain_of_bader_electrons_with_the_hole": 0.12, "correction_for_the_hole's_images_already_included_eV": 2.33}}, {"line": "C 1s", "atom": "C3", "which_is": "C in PhSH, bonded to H and 2 C", "atoms_like_it_with_itself": 5, "bond_lengths_ang": {"H": [1.08], "C": [1.39, 1.39]}, "height_over_the_clean_face's_outermost_heavy_atom_ang": 0.8, "binding_energy_eV": {"r²SCAN": 290.78, "HSE06": 290.82, "PBEsol": 290.8}, "shifts": [{"from": "free PhSH's C bonded to H and 2 C (the one at 290.36 eV in r²SCAN, 1.39 and 1.39 Å from its heavy neighbours)", "eV": {"HSE06": 0.4, "PBEsol": 0.38}, "initial-state_part_in_r²SCAN_eV": 1.12, "final-state_part_in_r²SCAN_eV": -0.7}], "in_r²SCAN": {"bader_charge_without_and_with_the_hole_e": [0.0, -1.22], "species'_gain_of_bader_electrons_with_the_hole": 0.09, "range_of_the_like_atoms'_initial-state_shifts_from_this_one_eV": [-0.06, 0.27], "correction_for_the_hole's_images_already_included_eV": 2.34}}, {"line": "Si 2p3/2", "atom": "Si4", "which_is": "surface Si bonded to 4 O, and to S of the species", "atoms_like_it_with_itself": 1, "bond_lengths_ang": {"O": [1.68, 1.72, 1.73, 1.73], "species S": [2.35]}, "height_over_the_clean_face's_outermost_heavy_atom_ang": -1.5, "binding_energy_eV": {"r²SCAN": 109.2, "HSE06": 109.32, "PBEsol": 108.95}, "shifts": [{"from": "the substrate's own line", "eV": {"r²SCAN": 0.39, "HSE06": 0.47, "PBEsol": 0.38}, "initial-state_part_in_r²SCAN_eV": 0.89, "final-state_part_in_r²SCAN_eV": -0.5}], "in_r²SCAN": {"bader_charge_without_and_with_the_hole_e": [3.16, 3.04], "correction_for_the_hole's_images_already_included_eV": 2.19}}], "agreement_of_the_functionals": {"shifts_whose_sign_they_agree_on": 4, "shifts_whose_sign_they_disagree_on": 0, "their_mean_span": "0.09 eV, or 13% of the shifts' mean size"}, "clean_face's_top_atoms'_binding_energies_in_r²SCAN_eV": ["Si bonded to 4 O, 1.1 Å deep: 109.34"], "structure": {"about": "In Å, with z along the outward normal. The atoms with lines are numbered, and the rest of the species and the slab's nearest atoms follow.", "cell_ang": [[12.048, 0.0, 0.0], [-0.184, 12.041, 0.0], [0.0, 0.0, 22.0]], "atoms": ["S1 0.00 0.00 0.00", "C2 1.71 0.50 -0.19", "C3 4.02 0.01 0.17", "Si4 -0.95 0.31 -2.13", "C 2.03 1.71 -0.80", "C 3.37 2.07 -0.90", "C 4.36 1.22 -0.42", "C 2.69 -0.36 0.29", "H -0.46 1.12 0.59", "H 1.26 2.33 -1.22", "H 3.63 3.01 -1.36", "H 5.41 1.49 -0.52", "H 4.79 -0.66 0.53", "H 2.41 -1.30 0.75", "O 0.00 1.30 -3.09", "O -2.46 -0.52 -2.01", "O 0.04 -1.05 -2.55", "O -1.65 1.76 -1.50", "H 1.28 4.35 -0.34", "O -4.18 1.42 -1.62", "O -2.28 0.80 -4.54", "O 3.47 4.43 -3.81", "O -5.31 -1.06 -1.61", "O 1.77 5.14 -0.59", "O -7.70 -2.67 -1.63", "Si -2.97 2.58 -1.89", "Si 0.12 2.04 -4.50", "Si -4.06 -0.13 -2.20", "O 3.82 1.75 -4.26", "Si 1.19 -1.51 -3.60", "Si -6.55 -1.78 -2.47", "O -2.10 -1.82 -4.42", "O -7.33 -0.58 -3.25", "Si 3.07 3.12 -4.73", "O 1.47 2.92 -4.61", "Si -3.06 -0.59 -4.82"]}, "run_times": ["the ground state of a slab in VASP, in PBEsol and then r²SCAN and then HSE06, with its answer to a field (108 atoms): 1,052 s on 16 vCPUs (AMD EPYC).", "a core hole of a slab in VASP, in PBEsol and then r²SCAN and then HSE06, 4 runs (108 atoms): 419 to 629 s each on 16 vCPUs (AMD EPYC, Intel Xeon)."]}